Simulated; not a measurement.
{"formula": "CaIn2S4", "space_group": "Cccm", "property": "point defect", "of": {"defect": "Li on Ca's site"}, "method": {"name": "HSE06 supercell at one k-point, with the atoms held where r²SCAN left them after a search in PBEsol, and corrected for its size", "program": "VASP 6.6.1, with our DFT code for the band gap and the permittivities, and pydefect 0.10.1 for the correction", "known_error": "Only two deep acceptors' levels were checked, which were 0.06 and 0.13 eV deeper than measured; it binds localised holes less deeply than our study in r²SCAN, by up to 2 eV in the widest gaps."}, "notes": ["Charges from +3 to −1 were calculated, in a supercell of 56 atoms whose images lie 12.1 Å apart. There, at one mean-value k-point, away from Γ, VASP relaxed 18 defect structures with PBEsol, and then, with r²SCAN, the best at each charge that the defect held. A relaxation stops, often at its first step in the second functional, once it is predicted to gain under 4 meV more in the first or 8 meV in the second, and that gain is counted. One that runs out of steps may have up to 50 meV left. The size correction (after Kumagai and Oba) uses a static permittivity of 10.2 to 14.9 by axis.", "Only the nearest neighbours are listed, so longer bonds may be left out.", "The remaining notes are on the crystal's structure and ground state.", "The gap in r²SCAN is typically 20 to 30% too narrow, by our tests."], "caution": "Some of these results are doubtful; see the notes after them.", "values": {"host_band_gap_eV": 3.11, "stable_charges": [0, -1], "further_charges_may_be_stable": true, "transition_levels": [{"charges": "0/-1", "above_valence_band_eV": null, "below_conduction_band_eV": null}]}, "structure": {"cell": {"a": 6.544, "b": 10.208, "c": 10.259}, "sites": [["Ca", "4a", 0, 0, 0.25], ["In", "8l", 0.0036, 0.2813, 0], ["S", "8k", 0.25, 0.25, 0.1818], ["S", "8l", 0.2117, 0.9292, 0]], "relaxed_in": "r²SCAN", "starting_structure": "a calculated one from the Open Quantum Materials Database"}, "ground_state": {"method": "r²SCAN", "program": "our DFT code", "energy_above_hull_meV_per_atom": 41, "magnetic_order": "none"}, "notes_on_the_results": {"notes": ["VASP then ran HSE06 on two of the defect's structures and on the perfect cell, with the atoms held. Those are the states that were stable in r²SCAN or might become so, and the hybrid hasn't tested any other charge. The valence-band top is the perfect cell's highest level, moved by r²SCAN's step from its k-point to the true top, and the gap of 3.1 eV is HSE06's by our DFT code.", "As the Fermi level rises through the gap, the defect's charge goes from 0 to −1. (0/−1) isn't settled: at a charge of 0, the study in r²SCAN, with self-interaction taken out, traps its hole, and the hybrid binds it less than that study does, and by under 0.6 eV if at all, on a structure from that study. It isn't known whether the defect can turn positive.", "Counting from the valence-band top, the study from r²SCAN's energies, in the same gap, has (0/−1) at 0.52 eV. That study's energy at a charge of 0 isn't plain r²SCAN's, whose self-interaction tends to spread a carrier. The trapped hole's energy is taken from its orbital, as calculated in the same structure without that carrier.", "At a charge of −1, it has 4 S at 2.62 to 2.72 Å, where Ca had 8 S at 3.00 to 3.11 Å (of which 4 S are now 3.73 to 3.99 Å away), and lies 1.1 Å off the site.", "With self-interaction taken out, the study in r²SCAN traps a hole 0.52 eV from the valence-band top, at a charge of 0. Methods can differ by half an eV or more on such a carrier, even on one structure.", "These further numbers aren't settled. A state at a charge of 0 isn't counted, since a carrier is bound less than in r²SCAN with its self-interaction taken out. If it is counted, then by HSE06's own states, at 0 and −1, (0/−1) lies 0.26 eV above the valence-band top.", "No starting structure put a second hole into the first one's distortion, so a state with two may lie lower than any here, which would deepen its level or add one.", "HSE06 often makes so wide a gap too narrow, by a few tenths of an eV or, in the widest, by over 2 eV, so levels may lie further from one edge or both than is given, and one just inside the true gap may be missed."]}, "run_times": {"this_property": ["Our DFT code, r²SCAN single point (14 atoms, 32 k-points): 16 s on 4 vCPUs (Intel Xeon).", "Our DFT code, HSE06 single point with band energies (14 atoms, 32 k-points, bands at 4 k-points): 4.3 min on 16 vCPUs (Intel Xeon).", "Our DFT code, r²SCAN single point with band energies (14 atoms, 75 k-points, bands at 4 k-points): 28 s on 4 vCPUs (Intel Xeon).", "Our DFT code, r²SCAN DFPT Γ-point phonons, permittivity and Born charges with their ground state (14 atoms, 48 k-points, further k-points of its own for the field's response): 32 s on 16 vCPUs (AMD EPYC).", "pydefect, finite-size charge corrections, 32 runs: 2 to 4 s each on 4 vCPUs, summing to 82 s.", "Its runs, timed or not, include those on the perfect crystal, and the semilocal search for the defect's structures."]}}